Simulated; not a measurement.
{"formula": "Pd5SbP", "space_group": "P4/mmm", "property": "optical response and colour of a metal", "method": {"name": "r²SCAN", "program": "dft", "known_error": "In our tests on 21 metals, its reflectance near 633 nm missed the measured one by 4 percentage points in the median, but by 19 to 28 in copper, TiN and AuAl₂, and in an earlier test by 38 in VN."}, "notes": ["The spectrum is that of independent particles, without local fields or spin–orbit coupling. The free electrons' damping isn't calculated, but taken as 0.1 eV. The transitions between bands are smeared by 0.1 eV, and their lifetimes, which would smooth peaks and dips, are left out.", "A reflectance is a flat surface's at normal incidence, and the colour is that of its mirror reflection in daylight. They and ε are means over polarisations. The film is free-standing and has that mean ε, and the sunlight is AM1.5G. The sphere is far smaller than the wavelength, and a value for a range is a mean over photon energy.", "The lowest plasmon is taken as the first energy at which ε₁ rises through zero with an ε₂ under 2, or under 5 if that zero is sharp. The strongest peak of energy loss can lie far higher. Over 8 eV ε₁ often grazes zero, so the plasmon can be many eV wide, and another zero could have counted. Its energy hasn't been tested against measurement."], "structure": {"cell": {"a": 3.957, "c": 7.058}, "sites": [["Pd", "1a", 0, 0, 0], ["Pd", "4i", 0, 0.5, 0.3016], ["Sb", "1c", 0.5, 0.5, 0], ["P", "1b", 0, 0, 0.5]], "relaxed_in": "r²SCAN", "starting_structure": "a calculated one, made by putting other elements into a structure from the Materials Project or the Crystallography Open Database and relaxing it with the learned potential PET-OMat"}, "values": {"unscreened_plasma_energy_of_free_electrons_eV": 4.72, "least_unscreened_plasma_energy_over_polarisations_eV": 4.62, "polarisation_of_plasmon_and_onset": "none, as they are those of the mean ε", "lowest_plasmon_eV": 16.25, "interband_onset_eV": null, "reflectance_percent": {"450 nm": 50, "550 nm": 52, "633 nm": 52, "650 nm": 52}, "permittivity_at_633_nm": {"ε1": 1.5, "ε2": 20}, "interband_ε2": {"0.5 eV": 53, "0.75 eV": 28, "1 eV": 23, "1.25 eV": 19, "1.5 eV": 19, "2 eV": 19, "3 eV": 13, "5 eV": 6.7}, "colour_CIELAB": {"L*": 78, "a*": -1, "b*": 2, "C*": 3}, "sunlight_absorbed_by_an_opaque_piece_percent": 42, "daylight_through_a_10_nm_film_percent": 24, "width_of_hyperbolic_range_eV": 0.0, "absorption_of_a_small_sphere_in_water_um2_per_um3": {"400 to 700 nm": 16, "700 to 1350 nm": 6.7}, "mean_interband_ε2_from_800_to_2500_nm": 25}, "ground_state": {"method": "r²SCAN", "program": "dft", "energy_above_hull_meV_per_atom": 8, "magnetic_order": "none"}, "notes_on_the_results": {"notes": ["The free electrons' plasma energy is 4.72 eV (4.8 across c and 4.6 along c). The mean ε₁ first rises through zero at 1.43 eV, but with an ε₂ of 19 that is too damped to count as a plasmon. The lowest zero that is sharp, or has little loss, is the plasmon at 16.25 eV.", "The mean ε₂ of the transitions between bands is already over 1 at 0.3 eV, the lowest energy that is looked at, so no onset is given. A clear window, in which it stays under 1 just above the plasmon, is looked for only where the plasmon lies under 5 eV.", "At 633 nm, by axis, ε is 3.0 + 21i across c and −1.5 + 17i along c.", "The absorption of a small sphere of it in water has no strong, clear peak between 0.5 and 5 eV, but rises to 59 μm² per μm³ by 5 eV. The sphere's plasmon needs ε₁ near −3.5 and a small ε₂.", "From 6.34 eV to 7.34 eV, ε₁ is negative for one polarisation and positive for another, and that is the widest of several such stretches. But to count as hyperbolic it has to be larger in size than ε₂ in both, and no such range is 0.05 eV wide. Within that stretch it comes nearest at 6.82 eV, where ε is 0.86 + 5.7i across c and −0.83 + 5.6i along c."]}, "run_times": {"this_property": ["r²SCAN single point with independent-particle optics (7 atoms, 512 k-points, 117 bands, k·p interpolation between the k-points): 93 s on 4 vCPUs (AMD EPYC)."]}}